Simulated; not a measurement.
{"formula": "RaAg2GeSe4", "space_group": "I222", "property": "spin–orbit splittings at the band edges", "method": {"name": "r²SCAN with spin–orbit coupling", "program": "dft", "known_error": "In our tests on 11 semiconductors with no atom heavier than tellurium, r²SCAN's split-off energies were typically 5% under the measured ones (in Carrier and Wei, arXiv:cond-mat/0403409), while its gaps are usually too narrow, and its spin splittings have had only one test against measurement (Sakano et al., arXiv:1205.3005)."}, "notes": ["The bands, and so the gap, were made self-consistent with spin–orbit coupling, with no atom moved.", "Coordinates of k are in the reciprocal axes of the conventional cell.", "The remaining notes are on the crystal's structure and ground state.", "Nearly all the compounds of Ra from which the hull is built are copies of like elements' compounds, so a missing competing phase is likelier than usual.", "r²SCAN+rVV10 puts Cu's and Ag's filled d levels too high, so such a compound's gap is typically 0.6 to 1.1 eV too narrow, and can close."], "caution": "Some of these results are doubtful; see the notes after them.", "values": {"r²SCAN_gap_without_the_coupling_eV": 0.59, "r²SCAN_gap_with_the_coupling_eV": 0.59, "valence_top_at": "zone-boundary point k = (0, 0, 1)", "conduction_bottom_at": "zone-boundary point k = (0, 0, 1)", "valence_spin_splitting_meV": 0, "valence_spin_splitting_coefficient_α_eV_Å": "under 0.05", "conduction_spin_splitting_meV": 1, "conduction_spin_splitting_coefficient_α_eV_Å": 0.05}, "structure": {"cell": {"a": 7.008, "b": 7.414, "c": 8.42}, "sites": [["Ag", "4i", 0, 0, 0.3184], ["Ra", "2b", 0.5, 0, 0], ["Ge", "2d", 0, 0.5, 0], ["Se", "8k", 0.1928, 0.3117, 0.8401]], "relaxed_in": "r²SCAN+rVV10", "starting_structure": "a guess, made by putting other elements into another crystal's structure, with its cell estimated from like compounds, by learned potentials and a fit to DFT's volumes"}, "ground_state": {"method": "r²SCAN+rVV10", "program": "dft", "energy_above_hull_meV_per_atom": 0, "magnetic_order": "none"}, "notes_on_the_results": {"notes": ["r²SCAN's gap with the coupling, 0.59 eV, is well under HSE06's with spin–orbit coupling, 1.10, which can make the spin splittings many times too large.", "Without the coupling, neither edge is a threefold level that lies clear of the other bands, so no split-off energy is given.", "Spins at the valence edge: the band's two branches lie within 1 meV of each other. Near the zone-boundary point k = (0, 0, 1) they have no splitting that is linear in k, or one with a coefficient under 0.05 eV Å. The fit gives about 0.038, which is too small to be resolved here.", "Spins at the conduction edge: the band's two branches lie within 1 meV of each other. Near the zone-boundary point k = (0, 0, 1) they part by 2αk, with a linear coefficient α of 0.05 eV Å across [0 0 1] and under 0.05 along it. The spins point towards the point or away from it, in a radial pattern, one way where k lies along [1 0 0] and the other way where it lies across that. Their component along any one axis makes up at most 44% of their squared length, with each direction of k weighted by its splitting squared. Rashba's pattern makes up 0% of the spins' squared length, with the same weights."]}, "run_times": {"this_property": ["r²SCAN single point, 2 runs (8 atoms): 23 s (45 k-points) and 57 s (192 k-points) on 4 vCPUs (Intel Xeon).", "r²SCAN single point with band energies, 2 runs (8 atoms, 108 k-points): 40 s (bands at 4 k-points) and 1.7 min (bands at 95 k-points) on 4 vCPUs (Intel Xeon).", "r²SCAN+SOC single point with band energies (8 atoms, 4×4×4 k-mesh, with a search for the band edges over many further k-points): 3.2 min on 16 vCPUs (Intel Xeon).", "Together these used 66 vCPU-minutes."]}}